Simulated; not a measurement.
{"formula": "Sc5CP2", "space_group": "Pbam", "property": "surface energy and work function", "of": {"face": "(1 0 0)", "termination": "Sc, with Sc at 0.37 Å and P at 0.70 Å beneath it as cut"}, "method": {"name": "r²SCAN on a slab", "program": "dft", "known_error": "In our r²SCAN tests, work functions were 0.2 eV too low on average and up to 0.7 (37 faces of 16 crystals), and five elements' mean surface energies within 21% of measurement; compounds' are untested."}, "notes": ["The surface stress is rough: in our test on one face of a metal, it went from 0.8 to 1.9 N/m with the mesh and the thickness.", "The cut breaks 26.2 Sc–Sc (3.01 to 3.39 Å) and 21.0 Sc–P (2.77 to 3.10 Å) bonds per nm², for the two new faces together.", "The slab is bare and stoichiometric. A learned potential (PET-OMat) chose its cut and starting positions, from which r²SCAN relaxed it. A reconstruction may have been missed, and no other thickness was tried."], "values": {"surface_energy_J_per_m2": 1.04, "work_function_eV": 3.32, "tensile_surface_stress_averaged_over_directions_N_per_m": 1.2, "outer_atoms_move_out_from_slab_middle_A": {"Sc": -0.07}}, "structure": {"cell": {"a": 7.172, "b": 10.354, "c": 3.682}, "sites": [["Sc", "2a", 0, 0, 0], ["Sc", "4g", 0.1299, 0.3049, 0], ["Sc", "4h", 0.1816, 0.5634, 0.5], ["C", "2c", 0, 0.5, 0], ["P", "4h", 0.0833, 0.826, 0.5]], "relaxed_in": "r²SCAN", "starting_structure": "a calculated one from the Alexandria database", "slab": {"atoms": 32, "thickness_A": 14.3, "surface_cell": {"a": 3.68, "b": 10.35, "gamma": 90.0}}}, "ground_state": {"method": "r²SCAN", "program": "dft", "energy_above_hull_meV_per_atom": 24, "magnetic_order": "none"}, "run_times": {"this_property": ["The learned potential PET-OMat, first guess at the structure, which DFT may not use (16 atoms): 7 s on 4 vCPUs (AMD EPYC).", "The learned potential PET-OMat, screening and relaxations of candidate slabs, 3 runs (at most 112 atoms): from 31 s (1 face) to 4.4 min (14 faces) on 16 vCPUs (AMD EPYC), summing to 6.2 min.", "r²SCAN relaxation in a fixed cell, 3 runs (cell with vacuum): from 29 s (16 atoms, 60 k-points, 8 steps) to 2.6 min (32 atoms, 40 k-points, 6 steps) on 16 vCPUs (Intel Xeon), summing to 4.2 min.", "r²SCAN single point, 6 runs: from 21 s (16 atoms, 840 k-points) to 2.1 min (32 atoms, 90 k-points, cell with vacuum) on 16 vCPUs, summing to 4.2 min.", "Together these used 3.9 vCPU-hours.", "These runs were for 3 cuts of its faces together."]}}